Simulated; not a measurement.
{"formula": "NaCdAsO4", "space_group": "Pnma", "property": "infrared spectrum", "method": {"name": "r²SCAN, from the harmonic vibrations at Γ and the Born charges", "program": "dft", "known_error": "In our tests of r²SCAN on 200 measured infrared and Raman lines of 41 crystals, half of the frequencies were within 1.6% and nine in ten within 7%, soft ones worst, but no intensity was compared with a measurement."}, "notes": ["By symmetry, the optical modes are 11Ag + 7B1g + 11B2g + 7B3g, seen in Raman spectra alone; 13B1u + 9B2u + 13B3u, seen in infrared spectra alone; and 10Au, seen in neither.", "Only a few kinds of bond are examined in naming a mode's motion, so it may also stretch others.", "The lines are at their harmonic, transverse frequencies. Stability away from Γ wasn't calculated. Intensities are areas, averaged over directions and for a mole of the formula as it's written. A relative one has the largest as 100, and is null where symmetry forbids the line. Brackets give the direction of the field that is absorbed. Only the main shares of the kinetic energy are given.", "The remaining notes are on the crystal's structure and ground state.", "The gap in r²SCAN is typically 20 to 30% too narrow, by our tests."], "structure": {"cell": {"a": 11.174, "b": 6.562, "c": 5.226}, "sites": [["Na", "4a", 0, 0, 0], ["Cd", "4c", 0.2182, 0.25, 0.4889], ["As", "4c", 0.3996, 0.25, 0.9348], ["O", "4c", 0.0402, 0.25, 0.6858], ["O", "4c", 0.3964, 0.25, 0.2559], ["O", "8d", 0.1714, 0.5486, 0.2934]], "relaxed_in": "r²SCAN", "starting_structure": "a measured one from the Crystallography Open Database"}, "values": {"infrared_active_lines": 35, "strongest_line_cm-1": 744, "its_intensity_km_per_mol": 602, "total_intensity_km_per_mol": 3044, "highest_polar_longitudinal_frequency_cm-1": 886, "lines": [{"frequency_cm-1": 59, "symmetry": "Au", "relative_intensity": null, "raman_active": false, "kinetic_energy": "Cd 30%, As 27%, Na 23%"}, {"frequency_cm-1": 65, "symmetry": "B3g", "relative_intensity": null, "raman_active": true, "kinetic_energy": "Cd 72%"}, {"frequency_cm-1": 72, "symmetry": "Ag", "relative_intensity": null, "raman_active": true, "kinetic_energy": "Cd 69%, O 16%, As 15%"}, {"frequency_cm-1": 93, "symmetry": "B1g", "relative_intensity": null, "raman_active": true, "kinetic_energy": "Cd 55%, As 30%, O 15%"}, {"frequency_cm-1": 96, "symmetry": "B2g", "relative_intensity": null, "raman_active": true, "kinetic_energy": "Cd 80%"}, {"frequency_cm-1": 96, "symmetry": "B3u (∥ a)", "relative_intensity": 0, "raman_active": false, "kinetic_energy": "As 46%, O 29%, Na 18%", "motion": "shifts AsO₄ groups"}, {"frequency_cm-1": 97, "symmetry": "Ag", "relative_intensity": null, "raman_active": true, "kinetic_energy": "Cd 63%, As 23%"}, {"frequency_cm-1": 98, "symmetry": "Au", "relative_intensity": null, "raman_active": false, "kinetic_energy": "Na 48%, O 33%, As 19%"}, {"frequency_cm-1": 103, "symmetry": "B2u (∥ b)", "relative_intensity": 1, "raman_active": false, "kinetic_energy": "Na 67%, Cd 17%, O 16%"}, {"frequency_cm-1": 116, "symmetry": "B1u (∥ c)", "relative_intensity": 0, "raman_active": false, "kinetic_energy": "Cd 83%"}, {"frequency_cm-1": 116, "symmetry": "B3u (∥ a)", "relative_intensity": 0, "raman_active": false, "kinetic_energy": "Cd 90%"}, {"frequency_cm-1": 116, "symmetry": "B2g", "relative_intensity": null, "raman_active": true, "kinetic_energy": "Cd 39%, As 30%, O 30%", "motion": "shifts AsO₄ groups"}, {"frequency_cm-1": 128, "symmetry": "Au", "relative_intensity": null, "raman_active": false, "kinetic_energy": "Cd 46%, Na 33%, O 20%"}, {"frequency_cm-1": 129, "symmetry": "B1u (∥ c)", "relative_intensity": 3, "raman_active": false, "kinetic_energy": "Cd 39%, As 28%, O 19%"}, {"frequency_cm-1": 132, "symmetry": "B1g", "relative_intensity": null, "raman_active": true, "kinetic_energy": "O 89%", "motion": "turns AsO₄ groups"}, {"frequency_cm-1": 133, "symmetry": "B3g", "relative_intensity": null, "raman_active": true, "kinetic_energy": "O 93%", "motion": "turns AsO₄ groups"}, {"frequency_cm-1": 134, "symmetry": "B2u (∥ b)", "relative_intensity": 7, "raman_active": false, "kinetic_energy": "Cd 32%, Na 32%, O 20%"}, {"frequency_cm-1": 149, "symmetry": "B1u (∥ c)", "relative_intensity": 1, "raman_active": false, "kinetic_energy": "Na 71%"}, {"frequency_cm-1": 154, "symmetry": "Ag", "relative_intensity": null, "raman_active": true, "kinetic_energy": "As 35%, O 33%, Cd 32%", "motion": "shifts AsO₄ groups"}, {"frequency_cm-1": 159, "symmetry": "B3u (∥ a)", "relative_intensity": 8, "raman_active": false, "kinetic_energy": "Na 84%"}, {"frequency_cm-1": 162, "symmetry": "B3g", "relative_intensity": null, "raman_active": true, "kinetic_energy": "As 40%, O 39%, Cd 21%", "motion": "shifts AsO₄ groups"}, {"frequency_cm-1": 162, "symmetry": "B2g", "relative_intensity": null, "raman_active": true, "kinetic_energy": "As 36%, Cd 36%, O 28%", "motion": "shifts AsO₄ groups"}, {"frequency_cm-1": 170, "symmetry": "B1g", "relative_intensity": null, "raman_active": true, "kinetic_energy": "O 44%, As 33%, Cd 24%"}, {"frequency_cm-1": 174, "symmetry": "B1u (∥ c)", "relative_intensity": 0, "raman_active": false, "kinetic_energy": "As 44%, Na 30%, O 18%"}, {"frequency_cm-1": 179, "symmetry": "Au", "relative_intensity": null, "raman_active": false, "kinetic_energy": "O 48%, Na 43%"}, {"frequency_cm-1": 180, "symmetry": "B2u (∥ b)", "relative_intensity": 2, "raman_active": false, "kinetic_energy": "Na 66%, O 32%"}, {"frequency_cm-1": 186, "symmetry": "B2u (∥ b)", "relative_intensity": 1, "raman_active": false, "kinetic_energy": "O 58%, Na 34%"}, {"frequency_cm-1": 190, "symmetry": "Ag", "relative_intensity": null, "raman_active": true, "kinetic_energy": "As 43%, Cd 32%, O 25%", "motion": "shifts AsO₄ groups"}, {"frequency_cm-1": 194, "symmetry": "Au", "relative_intensity": null, "raman_active": false, "kinetic_energy": "Na 64%, O 29%"}, {"frequency_cm-1": 195, "symmetry": "B3u (∥ a)", "relative_intensity": 14, "raman_active": false, "kinetic_energy": "Cd 55%, O 17%"}, {"frequency_cm-1": 200, "symmetry": "B2g", "relative_intensity": null, "raman_active": true, "kinetic_energy": "As 44%, Cd 33%, O 23%", "motion": "shifts AsO₄ groups"}, {"frequency_cm-1": 225, "symmetry": "B1u (∥ c)", "relative_intensity": 17, "raman_active": false, "kinetic_energy": "Na 69%, O 20%"}, {"frequency_cm-1": 230, "symmetry": "B3u (∥ a)", "relative_intensity": 4, "raman_active": false, "kinetic_energy": "Na 77%"}, {"frequency_cm-1": 239, "symmetry": "Ag", "relative_intensity": null, "raman_active": true, "kinetic_energy": "O 93%", "motion": "turns AsO₄ groups"}, {"frequency_cm-1": 246, "symmetry": "B1g", "relative_intensity": null, "raman_active": true, "kinetic_energy": "O 91%", "motion": "turns AsO₄ groups"}, {"frequency_cm-1": 254, "symmetry": "Au", "relative_intensity": null, "raman_active": false, "kinetic_energy": "O 88%", "motion": "turns AsO₄ groups"}, {"frequency_cm-1": 259, "symmetry": "B2u (∥ b)", "relative_intensity": 7, "raman_active": false, "kinetic_energy": "Na 82%"}, {"frequency_cm-1": 259, "symmetry": "B3u (∥ a)", "relative_intensity": 5, "raman_active": false, "kinetic_energy": "O 82%, Na 16%", "motion": "turns AsO₄ groups"}, {"frequency_cm-1": 261, "symmetry": "B3g", "relative_intensity": null, "raman_active": true, "kinetic_energy": "O 93%", "motion": "turns AsO₄ groups"}, {"frequency_cm-1": 262, "symmetry": "Au", "relative_intensity": null, "raman_active": false, "kinetic_energy": "Na 78%"}, {"frequency_cm-1": 264, "symmetry": "B1u (∥ c)", "relative_intensity": 2, "raman_active": false, "kinetic_energy": "O 68%", "motion": "turns AsO₄ groups"}, {"frequency_cm-1": 265, "symmetry": "B2g", "relative_intensity": null, "raman_active": true, "kinetic_energy": "O 90%", "motion": "turns AsO₄ groups"}, {"frequency_cm-1": 282, "symmetry": "B2u (∥ b)", "relative_intensity": 2, "raman_active": false, "kinetic_energy": "O 85%", "motion": "turns AsO₄ groups"}, {"frequency_cm-1": 290, "symmetry": "B3u (∥ a)", "relative_intensity": 0, "raman_active": false, "kinetic_energy": "Na 76%, O 21%"}, {"frequency_cm-1": 293, "symmetry": "B1u (∥ c)", "relative_intensity": 9, "raman_active": false, "kinetic_energy": "Na 83%"}, {"frequency_cm-1": 323, "symmetry": "B1g", "relative_intensity": null, "raman_active": true, "kinetic_energy": "O 97%", "motion": "bends AsO₄ groups"}, {"frequency_cm-1": 345, "symmetry": "Au", "relative_intensity": null, "raman_active": false, "kinetic_energy": "O 92%", "motion": "bends AsO₄ groups"}, {"frequency_cm-1": 348, "symmetry": "B2u (∥ b)", "relative_intensity": 17, "raman_active": false, "kinetic_energy": "O 80%, As 16%", "motion": "bends AsO₄ groups"}, {"frequency_cm-1": 351, "symmetry": "B3g", "relative_intensity": null, "raman_active": true, "kinetic_energy": "O 94%", "motion": "bends AsO₄ groups"}, {"frequency_cm-1": 361, "symmetry": "Au", "relative_intensity": null, "raman_active": false, "kinetic_energy": "O 80%, As 17%", "motion": "bends AsO₄ groups"}, {"frequency_cm-1": 372, "symmetry": "B2g", "relative_intensity": null, "raman_active": true, "kinetic_energy": "O 98%", "motion": "bends AsO₄ groups"}, {"frequency_cm-1": 376, "symmetry": "Ag", "relative_intensity": null, "raman_active": true, "kinetic_energy": "O 98%", "motion": "bends AsO₄ groups"}, {"frequency_cm-1": 376, "symmetry": "B2u (∥ b)", "relative_intensity": 33, "raman_active": false, "kinetic_energy": "O 92%", "motion": "bends AsO₄ groups"}, {"frequency_cm-1": 382, "symmetry": "B3u (∥ a)", "relative_intensity": 35, "raman_active": false, "kinetic_energy": "O 77%, As 21%", "motion": "bends AsO₄ groups"}, {"frequency_cm-1": 404, "symmetry": "B1u (∥ c)", "relative_intensity": 6, "raman_active": false, "kinetic_energy": "O 93%", "motion": "bends AsO₄ groups"}, {"frequency_cm-1": 413, "symmetry": "Ag", "relative_intensity": null, "raman_active": true, "kinetic_energy": "O 80%, As 20%", "motion": "bends AsO₄ groups"}, {"frequency_cm-1": 417, "symmetry": "B3g", "relative_intensity": null, "raman_active": true, "kinetic_energy": "O 86%", "motion": "bends AsO₄ groups"}, {"frequency_cm-1": 418, "symmetry": "B1g", "relative_intensity": null, "raman_active": true, "kinetic_energy": "O 84%", "motion": "bends AsO₄ groups"}, {"frequency_cm-1": 419, "symmetry": "B1u (∥ c)", "relative_intensity": 2, "raman_active": false, "kinetic_energy": "O 86%", "motion": "bends AsO₄ groups"}, {"frequency_cm-1": 426, "symmetry": "B3u (∥ a)", "relative_intensity": 0, "raman_active": false, "kinetic_energy": "O 90%", "motion": "bends AsO₄ groups"}, {"frequency_cm-1": 436, "symmetry": "B2g", "relative_intensity": null, "raman_active": true, "kinetic_energy": "O 79%, As 17%", "motion": "bends AsO₄ groups"}, {"frequency_cm-1": 455, "symmetry": "B1u (∥ c)", "relative_intensity": 41, "raman_active": false, "kinetic_energy": "O 79%, As 19%", "motion": "bends AsO₄ groups"}, {"frequency_cm-1": 466, "symmetry": "Ag", "relative_intensity": null, "raman_active": true, "kinetic_energy": "O 81%, As 18%", "motion": "bends AsO₄ groups"}, {"frequency_cm-1": 470, "symmetry": "B3u (∥ a)", "relative_intensity": 9, "raman_active": false, "kinetic_energy": "O 80%, As 18%", "motion": "bends AsO₄ groups"}, {"frequency_cm-1": 486, "symmetry": "B2g", "relative_intensity": null, "raman_active": true, "kinetic_energy": "O 85%", "motion": "bends AsO₄ groups"}, {"frequency_cm-1": 744, "symmetry": "B2u (∥ b)", "relative_intensity": 100, "raman_active": false, "kinetic_energy": "O 82%, As 18%", "motion": "stretches As–O antisymmetrically"}, {"frequency_cm-1": 746, "symmetry": "B3g", "relative_intensity": null, "raman_active": true, "kinetic_energy": "O 81%, As 19%", "motion": "stretches As–O antisymmetrically"}, {"frequency_cm-1": 770, "symmetry": "Au", "relative_intensity": null, "raman_active": false, "kinetic_energy": "O 81%, As 19%", "motion": "stretches As–O antisymmetrically"}, {"frequency_cm-1": 774, "symmetry": "B1g", "relative_intensity": null, "raman_active": true, "kinetic_energy": "O 80%, As 20%", "motion": "stretches As–O antisymmetrically"}, {"frequency_cm-1": 779, "symmetry": "Ag", "relative_intensity": null, "raman_active": true, "kinetic_energy": "O 81%, As 19%", "motion": "stretches As–O antisymmetrically"}, {"frequency_cm-1": 787, "symmetry": "B2g", "relative_intensity": null, "raman_active": true, "kinetic_energy": "O 83%, As 17%", "motion": "stretches As–O antisymmetrically"}, {"frequency_cm-1": 794, "symmetry": "B3u (∥ a)", "relative_intensity": 53, "raman_active": false, "kinetic_energy": "O 90%", "motion": "stretches As–O"}, {"frequency_cm-1": 803, "symmetry": "B1u (∥ c)", "relative_intensity": 7, "raman_active": false, "kinetic_energy": "O 95%", "motion": "stretches As–O"}, {"frequency_cm-1": 813, "symmetry": "Ag", "relative_intensity": null, "raman_active": true, "kinetic_energy": "O 99%", "motion": "stretches As–O symmetrically"}, {"frequency_cm-1": 813, "symmetry": "B3u (∥ a)", "relative_intensity": 43, "raman_active": false, "kinetic_energy": "O 92%", "motion": "stretches As–O"}, {"frequency_cm-1": 815, "symmetry": "B2g", "relative_intensity": null, "raman_active": true, "kinetic_energy": "O 97%", "motion": "stretches As–O"}, {"frequency_cm-1": 823, "symmetry": "B1u (∥ c)", "relative_intensity": 68, "raman_active": false, "kinetic_energy": "O 83%, As 16%", "motion": "stretches As–O antisymmetrically"}, {"frequency_cm-1": 828, "symmetry": "Ag", "relative_intensity": null, "raman_active": true, "kinetic_energy": "O 80%, As 20%", "motion": "stretches As–O antisymmetrically"}, {"frequency_cm-1": 840, "symmetry": "B2g", "relative_intensity": null, "raman_active": true, "kinetic_energy": "O 80%, As 20%", "motion": "stretches As–O antisymmetrically"}, {"frequency_cm-1": 840, "symmetry": "B3u (∥ a)", "relative_intensity": 2, "raman_active": false, "kinetic_energy": "O 79%, As 21%", "motion": "stretches As–O antisymmetrically"}, {"frequency_cm-1": 873, "symmetry": "B1u (∥ c)", "relative_intensity": 3, "raman_active": false, "kinetic_energy": "O 80%, As 20%", "motion": "stretches As–O antisymmetrically"}]}, "ground_state": {"method": "r²SCAN", "program": "dft", "energy_above_hull_meV_per_atom": 0, "magnetic_order": "none"}, "notes_on_the_results": {"notes": ["The Born charges, as means over directions and each element's atoms, are 1.07 for Na, 2.47 for Cd, 3.24 for As and −1.70 for O. A line's dipole needn't follow from the mean Born charges, since their principal values run from −2.53 to −1.14 for O."]}, "run_times": {"this_property": ["r²SCAN DFPT Γ-point phonons, permittivity and Born charges with their ground state (28 atoms, 48 k-points, further k-points of its own for the field's response): 3.7 min on 16 vCPUs (Intel Xeon)."]}}